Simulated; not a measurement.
{"formula": "Sr2PtScO6", "space_group": "Fm-3m", "property": "magnetic ground state among collinear orders", "method": {"name": "r²SCAN", "program": "dft", "known_error": "On oxides and halides that come out as metals without a U in our tests, it told rightly whether a magnet has a net moment or is an antiferromagnet in 25 of 44, and gave moments to 32 of 38 that have no magnetic order. Its competing phases and elements may have used any of our builds. Put on one zero, their energies agreed within 0.13 meV per atom in nine of ten, but about one magnetic run in fifty ended in another state."}, "notes": ["The moments are spins alone, and a site's is that within a sphere whose radius is about 0.4 of its atom's shortest bond.", "The values with spin–orbit coupling rest on a further run, with no atom moved and the spins started along c. All the others leave it out.", "Without a U, r²SCAN can turn an insulating oxide or halide with moments into a metal.", "The magnetic orders were compared without spin–orbit coupling, which is strong on Pt, and can change which is lowest.", "r²SCAN can give a metal moments that are too large, or that the real one lacks, and can choose the wrong order."], "caution": "Some of these results are doubtful; see the notes after them.", "values": {"magnetic_order": "ferromagnetic", "kind_of_order_is_decided_in_this_method": false, "net_moment_μB_per_formula_unit": 0.96, "magnetisation_T": 0.087, "site_moments_μB": {"Pt": 0.32, "O": 0.09}, "spin_polarisation_at_fermi_level_percent": -45, "with_spin_orbit": {"sizes_of_spin_moments_μB": {"Pt": 0.06}, "net_spin_moment_μB_per_formula_unit": 0.16}, "without_it_on_the_same_k_points": {"sizes_of_spin_moments_μB": {"Pt": 0.33}, "net_spin_moment_μB_per_formula_unit": 0.99}, "list_of_orders": [{"order": "parallel spins", "energy_meV_per_magnetic_atom": 0}, {"order": "no moments", "energy_meV_per_magnetic_atom": 2.3}]}, "structure": {"cell": {"a": 8.002}, "sites": [["Sr", "8c", 0.25, 0.25, 0.25], ["Pt", "4a", 0, 0, 0], ["Sc", "4b", 0.5, 0.5, 0.5], ["O", "24e", 0.2445, 0, 0]], "relaxed_in": "r²SCAN", "starting_structure": "a calculated one from the Alexandria database"}, "ground_state": {"method": "r²SCAN", "program": "dft", "energy_above_hull_meV_per_atom": 9}, "notes_on_the_results": {"notes": ["By their coarse meshes of k-points, the list's energies can be several meV off.", "The polarisation is averaged over about 0.1 eV, and is negative since it favours the minority spin.", "The crystal lies 9 meV per atom above another structure of this formula, one built by analogy with a form of Sr₂ScIrO₆, in space group C2/m.", "The magnetic order is undecided, since the lowest states are too close to rank with confidence. One of them has no moments, and the values are for another.", "This is the lowest state found from eight collinear starts. The list's distances and energies, per Pt, are from rougher runs with fewer k-points, on the structure relaxed from parallel spins. With the full k-points, and relaxed only where that promised a gain, the best other state lies 0.7 meV per Pt higher.", "The majority spin has a gap of 2.73 eV, with the Fermi level within 0.05 eV of its lower edge."]}}